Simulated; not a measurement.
{"formula": "K2NpBr6", "space_group": "P-31m", "property": "effective masses", "method": {"name": "r²SCAN+rVV10 without spin–orbit coupling or phonons, as the bare bands' conductivity masses, averaged over each edge's carriers at 300 K", "program": "The DFT code and BoltzTraP2 26.3.1"}, "notes": ["A carrier's mass is the harmonic mean over directions.", "The distance to the next band is the least at one k-point, among the states within 0.1 eV of the edge.", "A density-of-states mass is that of one band with both spins which would hold as many carriers.", "The moments are held in their order, which a real crystal may have lost at 300 K. Another order, even of nearly the same energy, can halve or double a heavy mass.", "Values are capped at 50 mₑ. A heavier mass is only rough, and the interpolation's noise can make it far too light.", "In reality an actinide's 5f bands are much changed by spin–orbit coupling and by correlation, which are left out, so the figures for any edge that is made of them are only a rough guide.", "The remaining notes are on the crystal's structure and ground state.", "A partly filled 5f shell has several states in r²SCAN, and a calculation can end in one that is up to 0.1 eV per atom above the lowest, with another gap and another ranking of the magnetic orders.", "The ground state's moments on neptunium are the spins alone, without the orbital moments that spin–orbit coupling brings. The real moments on neptunium, and their order, may be quite different, or they may vanish.", "r²SCAN puts the filled 5f levels of neptunium too high and the empty ones too low, so the real gap may be much wider than r²SCAN's, as it was by 1.5 to 2 eV in our tests of three dioxides.", "With spin–orbit coupling a gap in r²SCAN+rVV10 is usually too narrow, so it needn't be nearer the real one than the gap without.", "r²SCAN+rVV10 can choose the wrong magnetic order, or give one to a crystal that really has none."], "caution": "Some of these results are doubtful; see the notes after them.", "structure": {"cell": {"a": 7.929, "c": 6.37}, "sites": [["K", "2c", "1/3", "2/3", 0], ["Np", "1a", 0, 0, 0], ["Br", "6k", 0.2872, 0, 0.2485]], "relaxed_in": "r²SCAN+rVV10", "starting_structure": "a calculated one, made by putting other elements into a structure from the Materials Project or the Crystallography Open Database and relaxing it with the learned potential PET-OMat"}, "values": {"electron_mass_mₑ": 21, "electron_masses_by_direction_mₑ": {"in the ab plane": 21, "along c": 20}, "electron_density_of_states_mass_mₑ": 12, "effective_density_of_conduction_states_at_300_K_per_cm3": 1e+21, "conduction_bottom_at": "M", "distance_to_the_next_conduction_band_of_its_spin_eV": 0.0, "distance_to_the_conduction_bottom_of_the_other_spin_eV": 0.6, "hole_mass_mₑ": 6.4, "hole_masses_by_direction_mₑ": {"in the ab plane": "over 50", "along c": 2.3}, "hole_density_of_states_mass_mₑ": 8.7, "effective_density_of_valence_states_at_300_K_per_cm3": 6.4e+20, "valence_top_at": "L", "distance_to_the_next_valence_band_of_its_spin_eV": 0.0, "distance_to_the_valence_top_of_the_other_spin_eV": 0.66}, "ground_state": {"method": "r²SCAN+rVV10", "program": "dft", "energy_above_hull_meV_per_atom": 50, "magnetic_order": "ferromagnetic", "kind_of_order_is_decided_in_this_method": false}, "notes_on_the_results": {"notes": ["Holes, whose edge lies at L: 57 mₑ in the ab plane and 2.32 along c, with a harmonic mean of 6.44. Their density-of-states mass, that of one band with both spins which would hold as many carriers as all their valleys do, is 8.66 mₑ. At the edge's own wavevector, the next band of its spin lies 0.04 eV lower. Among the states within 0.1 eV of the edge, that vertical distance falls to zero. The other spin's edge lies about 0.66 eV lower.", "The gap of these bands, 1.65 eV, is well under HSE06's, 3.08, so their edges may be other states than the real ones, or have other shapes.", "The remaining notes are on the crystal's structure and ground state.", "The crystal lies 50 meV per atom above another structure of this formula, one from Alexandria in space group P2_1/c.", "The magnetic order is undecided, since the lowest states are too close to rank with confidence.", "The gap depends on the order: in r²SCAN+rVV10 and on the same k-points, another state, with opposed spins and no net moment, has a gap that is 0.12 eV wider."], "on_the_method": {"known_error": "We have no test on magnets or on bands as narrow as its electrons' and holes', whose masses depend strongly on the functional, and whose real carriers often hop as small polarons."}}, "run_times": {"this_property": ["r²SCAN+rVV10 single point with band energies, 4 runs (9 atoms, 150 k-points, spin-polarised): from 47 s (bands at 32 k-points) to 65 s (bands at 320 k-points) on 16 vCPUs (AMD EPYC), summing to 3.7 min.", "BoltzTraP2, band interpolation and Boltzmann transport (9 atoms, 7 bands, 168 irreducible k-points): 4 s on 4 vCPUs (AMD EPYC).", "Together these used 60 vCPU-minutes."]}}